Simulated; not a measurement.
{"formula": "PrCo2In", "space_group": "Pmma", "property": "surface energy and work function", "of": {"face": "(0 0 1)", "termination": "In, with Pr at 0.21 Å beneath it as cut"}, "method": {"name": "r²SCAN on a slab", "program": "our DFT code", "known_error": "In our r²SCAN tests on four faces of Fe and Ni, work functions were 0.25 to 1.0 eV too low, and Fe's mean surface energy matched measurement; other magnets' are untested."}, "notes": ["The slab was started in the crystal's magnetic order, and no other was tried at the face.", "The surface stress is rough: in our test on one face of a metal, it went from 0.8 to 1.9 N/m with the mesh and the thickness.", "The moments are sizes, for each element's outermost atoms, however deep those lie. Each is within a sphere whose radius is about 0.4 of its atom's shortest bond, so a change in that bond at the face changes the value by that alone.", "The cut breaks 19.2 Pr–In (3.44 Å) and 9.6 Pr–Pr (3.96 Å) bonds per nm², for the two new faces together.", "The slab is bare and stoichiometric. A learned potential (PET-OMat) chose its cut and starting positions, from which r²SCAN relaxed it. A reconstruction may have been missed, and no other thickness was tried.", "The remaining notes are on the crystal's structure and ground state.", "Pr is calculated as trivalent, with its 4f electrons held in the core, so their moment and levels are left out. Its PAW file is pslibrary's, regenerated with an added f projector that was set by agreement with VASP.", "r²SCAN puts the magnetic metals Cr, Fe and Co too low in energy beside many of their compounds, so one that has been made can seem unstable, most of all where that element is among its competing phases.", "r²SCAN can give a metal moments that are too large, or that the real one lacks, and can choose the wrong order."], "caution": "The crystal's structure or ground state is in some doubt; see the notes after the results.", "values": {"surface_energy_J_per_m2": 0.68, "work_function_eV": 3.54, "tensile_surface_stress_averaged_over_directions_N_per_m": 0.8, "outer_atoms_move_out_from_slab_middle_A": {"In": -0.06}, "moment_within_spheres_of_topmost_atoms_μB": {"Co": 1.82}, "their_moment_within_spheres_in_the_crystal_μB": {"Co": 1.86}}, "structure": {"cell": {"a": 5.172, "b": 4.034, "c": 7.543}, "sites": [["Pr", "2e", 0.25, 0, 0.3015], ["Co", "2b", 0, 0.5, 0], ["Co", "2e", 0.25, 0, 0.9304], ["In", "2f", 0.25, 0.5, 0.6714]], "relaxed_in": "r²SCAN", "starting_structure": "a calculated one from the Materials Project", "slab": {"atoms": 16, "thickness_A": 15.1, "surface_cell": {"a": 4.03, "b": 5.17, "gamma": 90.0}}}, "ground_state": {"method": "r²SCAN", "program": "our DFT code", "energy_above_hull_meV_per_atom": 89, "magnetic_order_without_4f_moments": "ferromagnetic", "kind_of_order_is_decided_in_this_method": false}, "notes_on_the_results": {"notes": ["The remaining notes are on the crystal's structure and ground state.", "The magnetic order is undecided, since the lowest states are too close to rank with confidence."]}, "run_times": {"this_property": ["The learned potential PET-OMat, first guess at the structure, which DFT may not use (8 atoms): 11 s on 4 vCPUs (AMD EPYC).", "The learned potential PET-OMat, screening and relaxations of candidate slabs, 3 runs (at most 96 atoms): from 46 s (1 face) to 4.5 min (14 faces) on 16 vCPUs, summing to 6.1 min.", "Our DFT code, r²SCAN relaxation in a fixed cell, 4 runs (spin-polarised, cell with vacuum): from 18 s (16 atoms, 63 k-points, 4 steps) to 5.0 min (24 atoms, 36 k-points, 6 steps) on 16 vCPUs, summing to 13 min.", "Our DFT code, r²SCAN single point, 8 runs (spin-polarised): from 26 s (16 atoms, 154 k-points, cell with vacuum) to 2.1 min (24 atoms, 84 k-points, cell with vacuum) on 16 vCPUs, summing to 9.2 min.", "Together these used 7.5 vCPU-hours.", "These runs were for 4 cuts of its faces together."]}}